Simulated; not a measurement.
{"formula": "Mg3HgSe4", "space_group": "Pmn2_1", "property": "point defect", "of": {"defect": "Se on Hg's site"}, "method": {"name": "r²SCAN+rVV10 supercell at one k-point, searched from several starting structures in PBEsol, corrected for its size, and set against HSE06's band edges", "program": "VASP 6.6.1, with our DFT code for the band edges and the permittivity, and pydefect 0.10.1 for the correction", "known_error": "This sort of defect wasn't checked systematically, but donors' levels deeper than 0.1 eV were 0.4 eV from measured ones on average, and anion vacancies' 0.6 eV; formation energies were 0.5 eV off for Schottky and Frenkel pairs, nearly all in halides, and a like calculation of neutral oxygen vacancies was 0.8 eV off."}, "notes": ["Charges from +4 to −2 were calculated, in a supercell of 48 atoms whose images lie 10.1 Å apart. There, at one mean-value k-point, away from Γ, VASP relaxed 25 defect structures with PBEsol, and then, with r²SCAN+rVV10, the best at each charge that the defect held. A relaxation stops, often at its first step in the second functional, once it is predicted to gain under 4 meV more in the first or 8 meV in the second, and that gain is counted. One that runs out of steps may have up to 50 meV left. The size correction (after Kumagai and Oba) uses a static permittivity of 8.5 to 9.2 by axis.", "The remaining notes are on the crystal's structure and ground state.", "The gap in r²SCAN+rVV10 is typically 20 to 30% too narrow, by our tests."], "caution": "Some of these results are doubtful; see the notes after them.", "values": {"host_band_gap_eV": 2.57, "stable_charges": [2, 1, 0, -2], "transition_levels": [{"charges": "+2/+1", "above_valence_band_eV": 0.37, "below_conduction_band_eV": 2.2}, {"charges": "+1/0", "above_valence_band_eV": 0.75, "below_conduction_band_eV": 1.82}, {"charges": "0/-2", "above_valence_band_eV": 1.9, "below_conduction_band_eV": 0.67}], "formation_energy_with_fermi_level_at_valence_band_top_eV": {"+2": 0.5, "+1": 0.87, "0": 1.62, "-1": 3.63, "-2": 5.42}, "formation_energy_with_fermi_level_in_mid_gap_eV": 1.62, "growth_for_these_energies": {"favours_the_defect": "most", "chemical_potentials_from_elements_at_0_K_eV": {"Se": -0.07, "Hg": -0.44}, "in_equilibrium_with": ["the phases into which the crystal would decompose, in its place", "solid HgSe from the Materials Project", "solid MgSe from the Materials Project", "solid MgSe₂ from the Materials Project"]}, "opposite_growth": {"chemical_potentials_from_elements_at_0_K_eV": {"Se": -0.51, "Hg": 0.0}, "in_equilibrium_with": ["the phases into which the crystal would decompose, in its place", "elemental Hg", "solid HgSe from the Materials Project"], "adds_to_formation_energy_eV": 0.88}, "unpaired_electrons": {"+2": 0, "+1": 1, "0": 0, "-2": 0}, "capture_of_a_carrier": {"charge_before": -2, "captures": "hole", "zero_phonon_line_eV": 1.79, "relaxation_energy_eV": 0.59, "mean_phonon_energy_meV": null, "huang_rhys_factor": null, "classical_barrier_to_nonradiative_capture_eV": null, "emission_peak_if_radiative_eV": 1.2, "emission_width_at_300_K_eV": 0.42}}, "structure": {"cell": {"a": 8.466, "b": 7.33, "c": 6.896}, "sites": [["Mg", "2a", 0, 0.1674, 0], ["Mg", "4b", 0.2496, 0.3337, 0.4996], ["Hg", "2a", 0, 0.833, 0.5028], ["Se", "2a", 0, 0.1767, 0.372], ["Se", "2a", 0, 0.8342, 0.8905], ["Se", "4b", 0.2425, 0.3378, 0.8718]], "relaxed_in": "r²SCAN+rVV10", "starting_structure": "a calculated one from the Alexandria database"}, "ground_state": {"method": "r²SCAN+rVV10", "program": "our DFT code", "energy_above_hull_meV_per_atom": 30, "magnetic_order": "none"}, "notes_on_the_results": {"notes": ["Aligned by the mean electrostatic potential, HSE06's valence-band top lies 0.31 eV below r²SCAN+rVV10's, and its conduction-band bottom 0.17 eV above r²SCAN+rVV10's, whose gap is 2.09 eV with the supercell's settings. These values leave out spin–orbit coupling, which narrows the ground state's gap by 0.10 eV. Unless it is said below, a deep level stays put while those edges move, so its depth changes by that edge's shift.", "The level (0/−2) takes more than one electron at once (negative U), and there the charge −1 lies 0.11 eV higher.", "At a charge of +2, it has 4 Se at 2.57 to 2.63 Å, where Hg had 4 Se at 2.67 Å. At a charge of +1, with one unpaired electron and 84% of the atoms' spin on two Se, it has 4 Se at 2.57 to 3.09 Å, where Hg had 4 Se at 2.67 Å, and lies 0.5 Å off the site. At a charge of 0, it has 3 Se at 2.58 to 2.61 Å, where Hg had 4 Se at 2.67 Å (of which 1 Se is now 3.50 Å away), and lies 0.9 Å off the site. At a charge of −2, it has 2 Se at 2.59 to 2.77 Å and 3 Mg at 2.79 to 2.87 Å, where Hg had 4 Se at 2.67 Å (of which 2 Se are now 3.72 Å away), and lies 1.6 Å off the site, and one Se atom has moved 0.8 Å away from the defect's site.", "These energies put the crystal 30 meV per atom above its competing phases of other formulas, which is within the functional's error, so it is taken as level with them, which narrows the chemical potentials' range or fixes them.", "At a charge of −2 the defect can capture a hole from the valence-band top, which frees 1.79 eV. The atoms then rearrange, by 27.8 amu^½ Å in mass-weighted distance, and give 0.59 eV to phonons, so the emission peaks at 1.20 eV. Of that relaxation, 0.11 eV is the correction for the cell's size, mostly for the ions' polarisation beyond it. The motion and its forces are only those within the cell. An atom moves by 1.5 Å or more, so that distance is too long if a like site lies nearer. By the forces that set off that motion, the phonons' mean energy is 19 meV, and so the Huang–Rhys factor is 32. That makes the band 0.25 eV wide at half its height in the cold, and 0.42 eV at 300 K. The two states' parabolas cross 0.60 eV up, which is the classical barrier to capture without light. Any error in HSE06's gap passes into these energies. This capture is at the level (−1/−2), 1.79 eV above the valence-band top and 0.78 eV below the conduction-band bottom. That isn't among the levels above, since the state at a charge of −1 misses being stable by 0.11 eV where it comes nearest. In that state, with one unpaired electron and 58% of the atoms' spin on one Se, it has 2 Se at 2.53 to 2.70 Å and 1 Mg at 2.96 Å, where Hg had 4 Se at 2.67 Å (of which 2 Se are now 3.12 to 3.63 Å away), and lies 1.2 Å off the site. One pair of parabolas doesn't describe so long a move, so the phonons' energy, the Huang–Rhys factor and the barrier can't be trusted. In our tests in GaN, this method's emission peaks were 0.15 to 0.9 eV too low.", "Only the nearest neighbours are listed, so longer bonds may be left out. HSE06 often makes so wide a gap too narrow, by a few tenths of an eV or, in the widest, by over 2 eV, so levels may lie further from one edge or both than is given, and one just inside the true gap may be missed. The edges' error also passes into the formation energies of charged states, and of those with a shallow or localised carrier."]}, "run_times": {"this_property": ["Our DFT code, r²SCAN single point, 2 runs (16 atoms): 12 s (24 k-points) and 42 s (96 k-points) on 4 vCPUs (AMD EPYC).", "Our DFT code, r²SCAN single point with band energies (16 atoms, 24 k-points, bands at 54 k-points): 20 s on 16 vCPUs (AMD EPYC).", "Our DFT code, r²SCAN single point with band energies, 2 runs (16 atoms): 24 s (24 k-points, bands at 9 k-points) and 34 s (54 k-points, bands at 4 k-points) on 4 vCPUs (AMD EPYC).", "Our DFT code, HSE06 single point with band energies (16 atoms, 36 k-points, bands at 1 k-point): 3.1 min on 16 vCPUs (AMD EPYC).", "Our DFT code, r²SCAN DFPT Γ-point phonons, permittivity and Born charges with their ground state (16 atoms, 36 k-points, further k-points of its own for the field's response): 2.1 min on 16 vCPUs (AMD EPYC).", "pydefect, finite-size charge corrections, 26 runs: 2 to 3 s each on 4 vCPUs (AMD EPYC), summing to 61 s.", "Its runs, timed or not, include those on the perfect crystal, and any on an element, but not those behind its hull of competing phases."]}}